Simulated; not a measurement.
{"formula": "La5Si2Bi", "space_group": "I4/mcm", "property": "orbital make-up of the electronic states", "method": {"name": "r²SCAN, with Löwdin's projections of the states", "program": "our DFT code", "known_error": "In our tests on 61 crystals, our DFT code and VASP agreed within 0.05 eV on a centre and 1 point on a share nine times in ten, but another choice of orbitals often changes a share by 10 to 60% of itself, and typically moves a centre by 0.1 eV, or by 0.3 for an early metal's d and 0.7 for a metal's p."}, "notes": ["Our DFT code projects the states on free atoms' orbitals, made orthogonal by Löwdin's method, and our own script averages over energy, so counts and shares are approximate.", "A shell's centre is the mean energy of the middle 80% of its filled states, over all its element's atoms, and its marks are the means around their 10% and 90% points. Its count includes its share of the bonds, so a formally empty shell has one too.", "Energies are from the Fermi level, and states are counted down to −12 eV, or −17 for La 5d, Si 3p, Bi 6s and Bi 6p. A shell may have gaps between its marks, so its centre is a mean and needn't be a level. Weight in a distant band can pull a mark far out, and the centre too.", "Densities of states are of both spins, and are converged to about 5%, except beside narrow peaks and in dips. Those at the Fermi level are averaged over about 0.1 eV, so beside a steep edge they take in its tail.", "The rest of the states lies in shells that aren't named, such as most elements' outer s, or in no orbital, as between the atoms. Most metals' empty p shells aren't projected on, so their neighbours' counts and shares take in part of that weight.", "The d shell of La is wide enough to take in part of the neighbours' states, so its weight in the filled states and at the Fermi level can be too high.", "The f shell of La is empty in the free atom, so its count is mixed in from other states, and its weight in the filled states and at the Fermi level depends much on the projection.", "These states are calculated without spin–orbit coupling, which would split Bi 6p.", "The remaining notes are on the crystal's structure and ground state.", "r²SCAN can give a metal moments that are too large, or that the real one lacks, and can choose the wrong order."], "caution": "The crystal's structure or ground state is in some doubt; see the notes after the results.", "structure": {"cell": {"a": 8.139, "c": 14.941}, "sites": [["La", "4c", 0, 0, 0], ["La", "16l", 0.1723, 0.6723, 0.1362], ["Si", "8h", 0.3854, 0.8854, 0], ["Bi", "4a", 0, 0, 0.25]], "relaxed_in": "r²SCAN", "starting_structure": "a calculated one from the Alexandria database"}, "values": {"filled_shells": {"La 5d": {"electrons_per_atom": 2.2, "centre_eV": -1.51, "lower_mark_eV": null, "upper_mark_eV": -0.2}, "La 4f": {"electrons_per_atom": 0.1, "centre_eV": -1.33, "lower_mark_eV": -3.8, "upper_mark_eV": -0.2}, "Si 3p": {"electrons_per_atom": 2.8, "centre_eV": -2.02, "lower_mark_eV": -3.7, "upper_mark_eV": -1.0}, "Bi 6s": {"electrons_per_atom": 1.6, "centre_eV": -10.97, "lower_mark_eV": -11.1, "upper_mark_eV": -10.8}, "Bi 6p": {"electrons_per_atom": 3.6, "centre_eV": -2.59, "lower_mark_eV": -3.3, "upper_mark_eV": -1.6}}, "states_at_the_fermi_level_per_eV_per_atom": 0.67, "mean_states_per_eV_per_atom_in_ranges_from_the_fermi_level": {"−1.5 to 0 eV": 0.75, "−0.3 to 0 eV": 0.92, "0 to 0.3 eV": 0.75, "0 to 1.5 eV": 1.06}, "shares_at_the_fermi_level_percent": {"La 5d": 77, "La 4f": 7, "Si 3p": 6, "Bi 6p": 2, "the rest": 8}, "states_at_the_fermi_level_per_eV_per_atom_of_its_element": {"La 5d": 0.82, "La 4f": 0.073, "Si 3p": 0.15, "Bi 6s": 0.02, "Bi 6p": 0.12}}, "ground_state": {"method": "r²SCAN", "program": "our DFT code", "energy_above_hull_meV_per_atom": 16, "magnetic_order": "ferromagnetic"}, "notes_on_the_results": {"notes": ["Part of La 5d lies far down, among the s bands, which pull its lower mark down to −5.1 eV, so that isn't given as a value.", "Within 1.5 eV of the Fermi level the density of states, per eV and atom and averaged over about 0.1 eV, is highest (1.81) at the upper end of that range. Within 1.5 eV of the Fermi level it is lowest (0.21) at −1.05 eV.", "The remaining notes are on the crystal's structure and ground state.", "Started from a learned potential's guess instead, DFT relaxes the crystal into another form, with space group I4/mcm and 31.46 Å³ per atom, which is 10 meV per atom lower.", "Another structure of this formula, one from Alexandria in space group I4/mcm too but with its atoms arranged differently, lies 10 meV per atom below the crystal.", "Spin–orbit coupling takes the ground state's density of states at the Fermi level from 0.67 to 0.95 per eV per atom. So large a change may come from a sharp peak, and is then unreliable."]}, "run_times": {"this_property": ["Our DFT code, r²SCAN single point with density of states (16 atoms, 5×5×5 k-mesh, 9×9×9 k-mesh for the density of states, spin-polarised): 90 s on 16 vCPUs (AMD EPYC)."]}}